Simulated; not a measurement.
{"formula": "CaZn2Ge2", "space_group": "I4/mmm", "property": "surface energy and work function", "of": {"face": "(0 0 1)", "termination": "half a plane of Ca, with Ge at 1.24 Å beneath it as cut"}, "method": {"name": "r²SCAN on a slab", "program": "dft", "known_error": "In our r²SCAN tests, work functions were 0.2 eV too low on average and up to 0.7 (37 faces of 16 crystals), and five elements' mean surface energies within 21% of measurement; compounds' are untested."}, "notes": ["The surface stress is rough: in our test on one face of a metal, it went from 0.8 to 1.9 N/m with the mesh and the thickness.", "The cut leaves half of one plane on each side, and a face that ends in a whole plane can have very different values.", "The cut breaks 22.1 Ca–Ge (3.26 Å), 22.1 Ca–Zn (3.39 Å) and 5.5 Ge–Ge (2.48 Å) bonds per nm², for the two new faces together.", "The slab is bare and stoichiometric. A learned potential (PET-OMat) chose its cut and starting positions, from which r²SCAN relaxed it, with its middle held. A reconstruction may have been missed, and no other thickness was tried.", "The remaining notes are on the crystal's structure and ground state.", "A real form can lie above another if it is made at high pressure or temperature. DFT can also misrank two forms, as r²SCAN puts rutile above anatase, and hcp Co above bcc."], "caution": "Some of these results are doubtful; see the notes after them.", "structure": {"cell": {"a": 4.259, "c": 10.576}, "sites": [["Ca", "2a", 0, 0, 0], ["Zn", "4d", 0, 0.5, 0.25], ["Ge", "4e", 0, 0, 0.3827]], "relaxed_in": "r²SCAN", "starting_structure": "a measured one from the Crystallography Open Database", "slab": {"atoms": 30, "thickness_A": 15.9, "surface_cell": {"a": 4.26, "b": 8.52, "gamma": 90.0}}}, "values": {"surface_energy_J_per_m2": 0.7, "work_function_eV": 3.35, "tensile_surface_stress_averaged_over_directions_N_per_m": 2.4, "outer_atoms_move_out_from_slab_middle_A": {"Ca": -0.35}}, "ground_state": {"method": "r²SCAN", "program": "dft", "energy_above_hull_meV_per_atom": 23, "magnetic_order": "none"}, "notes_on_the_results": {"notes": ["Relaxed in a learned potential, the crystal itself gains a little by distorting, which may have lowered this surface energy by up to 0.05 J/m².", "The remaining notes are on the crystal's structure and ground state.", "Another structure of this formula, one from Alexandria in space group P4/nmm, lies 6 meV per atom below the crystal."]}, "run_times": {"this_property": ["The learned potential PET-OMat, first guess at the structure, which DFT may not use (5 atoms): 7 s on 4 vCPUs (Intel Xeon).", "The learned potential PET-OMat, screening and relaxations of candidate slabs, 4 runs (at most 112 atoms): from 44 s (1 face) to 3.1 min (12 faces) on 16 vCPUs (Intel Xeon), summing to 5.5 min.", "r²SCAN relaxation in a fixed cell, 4 runs (cell with vacuum): from 33 s (30 atoms, 45 k-points, 4 steps) to 70 s (40 atoms, 36 k-points, 5 steps) on 16 vCPUs (AMD EPYC), summing to 3.4 min.", "r²SCAN single point, 6 runs: from 23 s (10 atoms, 1,183 k-points) to 60 s (20 atoms, 169 k-points, cell with vacuum) on 16 vCPUs (AMD EPYC), summing to 4.0 min.", "r²SCAN single point, 2 runs (5 atoms): 53 s (2,873 k-points) and 71 s (2,025 k-points) on 4 vCPUs (AMD EPYC).", "Together these used 3.6 vCPU-hours.", "These runs were for 4 cuts of its faces together."]}}